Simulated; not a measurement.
{"formula": "Sc3GaN", "space_group": "Pm-3m", "property": "surface energy and work function", "of": {"face": "(1 1 1)", "terminations": ["Sc3Ga, with N at 1.26 Å beneath it as cut", "N, with Sc3Ga at 1.26 Å beneath it as cut"]}, "method": {"name": "r²SCAN on a slab", "program": "dft", "known_error": "In our r²SCAN tests, work functions were 0.2 eV too low on average and up to 0.7 (37 faces of 16 crystals), and five elements' mean surface energies within 21% of measurement; compounds' are untested."}, "notes": ["The surface stress is rough: in our test on one face of a metal, it went from 0.8 to 1.9 N/m with the mesh and the thickness.", "The cut breaks 18.1 Sc–Ga (3.09 Å), 18.1 Sc–Sc (3.09 Å) and 9.1 Sc–N (2.18 Å) bonds per nm², for the two new faces together.", "The slab's two sides differ, so its energy and stress are their means, and any pair of numbers is in the order of the terminations.", "The slab is bare and stoichiometric. A learned potential (PET-OMat) chose its cut and starting positions, from which r²SCAN relaxed it, with its middle held. A reconstruction may have been missed, and no other thickness was tried."], "structure": {"cell": {"a": 4.369}, "sites": [["Sc", "3c", 0, 0.5, 0.5], ["Ga", "1a", 0, 0, 0], ["N", "1b", 0.5, 0.5, 0.5]], "relaxed_in": "r²SCAN", "starting_structure": "a calculated one, made by putting other elements into a structure from the Materials Project or the Crystallography Open Database and relaxing it with the learned potential PET-OMat", "slab": {"atoms": 30, "thickness_A": 15.1, "surface_cell": {"a": 6.18, "b": 6.18, "gamma": 60.0}}}, "values": {"mean_surface_energy_J_per_m2": 1.98, "work_function_eV": [3.9, 4.63], "mean_tensile_surface_stress_averaged_over_directions_N_per_m": 0.6, "outer_atoms_move_out_from_slab_middle_A": [{"Ga": -0.11, "Sc": 0.07}, {"N": -0.28}]}, "ground_state": {"method": "r²SCAN", "program": "dft", "energy_above_hull_meV_per_atom": 0, "magnetic_order": "none"}, "notes_on_the_results": {"notes": ["Another cut of this face gives 1.95 J/m²."]}, "run_times": {"this_property": ["The learned potential PET-OMat, first guess at the structure, which DFT may not use (5 atoms): 9 s on 4 vCPUs (AMD EPYC).", "The learned potential PET-OMat, screening and relaxations of candidate slabs, 3 runs (at most 112 atoms): from 35 s (1 face) to 2.1 min (7 faces) on 16 vCPUs (AMD EPYC), summing to 3.3 min.", "r²SCAN relaxation in a fixed cell, 4 runs (cell with vacuum): from 21 s (20 atoms, 81 k-points, 5 steps) to 2.1 min (60 atoms, 24 k-points, 8 steps) on 16 vCPUs (AMD EPYC), summing to 3.7 min.", "r²SCAN single point, 5 runs: from 21 s (20 atoms, 169 k-points, cell with vacuum) to 1.8 min (60 atoms, 54 k-points, cell with vacuum) on 16 vCPUs (AMD EPYC), summing to 3.6 min.", "r²SCAN single point, 2 runs (5 atoms): 35 s (2,106 k-points) and 37 s (2,457 k-points) on 4 vCPUs (AMD EPYC).", "r²SCAN single point (5 atoms, 2,535 k-points): 16 s on 4 vCPUs (Intel Xeon Platinum 8488C).", "Together these used 3.0 vCPU-hours.", "These runs were for 4 cuts of its faces together."]}}